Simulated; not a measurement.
{"formula": "V3MoGa2C2", "space_group": "P3m1", "property": "electric field gradients and quadrupole couplings", "method": {"name": "r²SCAN", "program": "dft", "known_error": "In our tests on 74 crystals, none a known magnet or with a U, 83 quadrupole couplings lay typically 10% from the measured ones, but small ones can be far off, and in four salts with nearly degenerate d orbitals Fe's Mössbauer splittings were mostly 1.6 to 3 times too large."}, "notes": ["The gradients are for atoms at rest. Vzz is the tensor's principal value of largest size. A coupling is the size of eQVzz/h, for the isotope's tabulated quadrupole moment Q (Stone, IAEA, INDC(NDS)-0833, 2021). A site's number counts its element's sites in the structure's order.", "The gradients are those of the magnetic state, whose order, uneven filling of the orbitals or slight distortion can give a site a gradient or an asymmetry that the structure's symmetry forbids. Where it makes a site's atoms differ, the largest is given. An NQR line leaves out the hyperfine field of that order, which would split it."], "caution": "Some of these results are doubtful; see the notes after them.", "values": {"sites": {"V1": {"Vzz_1e21_V_per_m2": 0.83, "asymmetry": 0.0, "isotope": "51V", "quadrupole_coupling_size_MHz": 1.04, "highest_NQR_line_MHz": 0.223}, "V2": {"Vzz_1e21_V_per_m2": 0.88, "asymmetry": 0.0, "isotope": "51V", "quadrupole_coupling_size_MHz": 1.11, "highest_NQR_line_MHz": 0.237}, "V3": {"Vzz_1e21_V_per_m2": 1.22, "asymmetry": 0.0, "isotope": "51V", "quadrupole_coupling_size_MHz": 1.53, "highest_NQR_line_MHz": 0.328}, "Mo": {"Vzz_1e21_V_per_m2": 2.53, "asymmetry": 0.0, "isotope": "95Mo", "quadrupole_coupling_size_MHz": 1.35, "highest_NQR_line_MHz": 0.404}, "Ga1": {"Vzz_1e21_V_per_m2": -12.9, "asymmetry": 0.0, "Vzz_axis": "along c", "isotope": "69Ga", "quadrupole_coupling_size_MHz": 53.3, "highest_NQR_line_MHz": 26.6}, "Ga2": {"Vzz_1e21_V_per_m2": -12.6, "asymmetry": 0.0, "Vzz_axis": "along c", "isotope": "69Ga", "quadrupole_coupling_size_MHz": 52.0, "highest_NQR_line_MHz": 26.0}, "C1": {"Vzz_1e21_V_per_m2": 0.07, "asymmetry": 0.0}, "C2": {"Vzz_1e21_V_per_m2": 0.01}}}, "structure": {"cell": {"a": 2.955, "c": 12.846}, "sites": [["V", "1a", 0, 0, 0], ["V", "1a", 0, 0, 0.3232], ["V", "1b", "1/3", "2/3", 0.4919], ["Mo", "1b", "1/3", "2/3", 0.8211], ["Ga", "1a", 0, 0, 0.6533], ["Ga", "1b", "1/3", "2/3", 0.1614], ["C", "1c", "2/3", "1/3", 0.4075], ["C", "1c", "2/3", "1/3", 0.9174]], "relaxed_in": "r²SCAN", "starting_structure": "a calculated one from the Open Quantum Materials Database"}, "ground_state": {"method": "r²SCAN", "program": "dft", "energy_above_hull_meV_per_atom": 25, "magnetic_order": "ferromagnetic", "kind_of_order_is_decided_in_this_method": false}, "notes_on_the_results": {"notes": ["By Löwdin's projections, Ga1's p orbital along the axis of Vzz holds 0.99 electrons, and the two across it 0.66 each on average; Ga2's p orbital along the axis of Vzz holds 1.01 electrons, and the two across it 0.68 each on average. These counts move charge from anions to cations, so they compare only between sites with like neighbours, and to about 0.03 electron. In our tests such counts followed large changes of a gradient, but not always those of about 10%.", "At V1, V2, V3, Mo, C1 and C2, a coarser mesh of k-points may change the gradient by up to a quarter, or by 0.04 × 10²¹ V/m² where it is small.", "At C2 the asymmetry comes out as 0.00. Only Vzz is given as a value, and it shows only that the gradient is near zero, since in a metal so small a one may be mostly the k-mesh's noise.", "The remaining notes are on the crystal's structure and ground state.", "The magnetic order is undecided, since the lowest states are too close to rank with confidence. DFT often gives a metal weak moments that the real one lacks, so this one's may not be real."]}, "run_times": {"this_property": ["r²SCAN single point with electric field gradients, 2 runs (8 atoms, spin-polarised): 70 s (1,764 k-points) and 99 s (4,500 k-points) on 16 vCPUs (AMD EPYC).", "r²SCAN single point (8 atoms, 972 k-points, spin-polarised): 1.8 min on 4 vCPUs (AMD EPYC).", "Together these used 52 vCPU-minutes."]}}